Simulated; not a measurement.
{"material": "Sb(0001) on YAlO₃(010) (orthorhombic perovskite structure)", "family": "metal films on oxides and halides", "design": {"metal": "Sb(0001)", "substrate": "YAlO3(010)"}, "interface": "Sb(0001) on YAlO₃(010) (orthorhombic perovskite structure)", "metal_structure": "α-arsenic", "model": "A clean film on a clean face, at 0 K. It is strained to a common cell with at least six of its atoms to a layer, and never to a smaller one or a multiple of that, even where the two lattices match, so it usually meets the face at many different sites. The work of adhesion is the work to part them, or twice the metal's surface energy if that is less. The contact angle follows from it by the Young–Dupré equation.", "method": "r²SCAN+rVV10 with PAW at 450 eV, in the DFT code. The learned potential PET-MAD searched for the face's reconstruction and the film's placing, and DFT relaxed the lowest that it found, with the ceramic's lower half held and the film's outer layers rigid. There is no dipole correction. The ceramic's surface energy is that of the lowest reconstruction that PET-MAD found in short searches of the face's smallest cell and of larger ones, by r²SCAN+rVV10, with its own PAW datasets and a smooth cutoff centred on 540 eV. It was relaxed on the slab's top, and the underside's share was taken off, so that the value is for a slab with it on both faces. A longer search might lower it. Each material's crystal, the ceramic's surface energy, the metal's and an insulator's band edges were calculated once beforehand, and aren't among this design's timed runs. The crystals and edges are from the DFT code, and a surface energy whose method isn't given above is from the DFT code.", "check_against_measurements": {"summary": "The work of adhesion was compared with published wetting, mostly read at second hand (Harding 1970, Ogino 1973, Li 1992, Gladkikh 2015, and others). Nearly all is of liquid drops, whose works were divided by 0.78, the median ratio of the liquids' measured tensions to the calculated surface energies. On 46 pairs, changes were 0.73 J/m² off, against 0.84 for predicting none, but changes of substrate alone were no better than predicting none, and Fe, Co and Ni on silica came out about 1 J/m² too low. So the least change is supported only for a change of metal. A single contact angle, fitted to all pairs, does better, at 0.60. Pairs that reacted in the laboratory were left out, though some are allowed here, such as Ti on MgO. The angle was not scored, and the height and the barrier are unchecked. Three pairs that were found later, on Y₂O₃ and BaTiO₃, were missed by 0.4 to 0.6 J/m², and leave those figures nearly as they are. Only 16 of the listed crystals were compared, so the rest are unchecked, as are films of Sb, Bi and compounds.", "properties": {"work of adhesion": {"bar": "missed, with an error in a change of 0.73 J/m² where at most 0.45 was allowed, and 73% of signs right where 80% were needed", "least_change_taken_as_resolved": "0.8 J/m²"}}, "failed": {"a work of adhesion's change between two substrates": "an error in a change of 0.68 J/m², against a bar of 0.45 and 0.60 for predicting no change"}}, "warnings": ["This face is polar, so half of its outermost plane was moved to the slab's other side. A real one may be compensated otherwise."], "caution": "Some of these results are doubtful; see the notes after them.", "work_of_adhesion_J_per_m2": null, "work_to_part_J_per_m2": null, "work_to_part_before_sides_relax_J_per_m2": null, "work_to_part_by_PET_MAD_J_per_m2": null, "given_back_as_sides_relax_J_per_m2": null, "contact_angle_degrees": null, "metal_surface_energy_J_per_m2": 0.3, "ceramic_surface_energy_mean_of_both_faces_J_per_m2": 1.95, "first_layer_above_highest_ceramic_atom_angstrom": null, "first_layer_to_nearest_ceramic_atom": null, "in_the_top_angstrom_of_a_cell_of_the_bare_face": "2 O and 1 Al, for the reconstruction under the film", "area_angstrom2": 137.2, "film_principal_strains": [-0.0073, -0.053], "angle_as_laid_between_film_shortest_in_plane_bond_and_face_shortest_repeat_degrees": 16.4, "k_mesh": [4, 2, 1], "electron_barrier_with_HSE06_edges_eV": null, "ceramic_HSE06_gap_on_its_mesh_eV": 7.38, "barrier_range_over_the_middle_atoms_eV": null, "barrier_definition": "The bulk's HSE06 conduction edge, lined up on the electrostatic potential at the slab's middle atoms, less the slab's r²SCAN+rVV10 Fermi level. The range is the span of those atoms' line-ups. That span is between single sites of a thin, relaxed slab, and isn't the mean's error. In 173 test designs the innermost atoms alone moved the mean by at most about 0.25 eV.", "bulk_HSE06_and_r2SCAN_edges_seconds_on_16_CPUs": 37, "crystals": ["YAlO₃ is indexed in Pnma, with a = 5.310 Å, b = 7.362 Å, c = 5.168 Å, as DFT relaxed it. It started from the Materials Project's entry mp-3792, which PET-MAD relaxed first.", "Sb is indexed in R-3m, with a = 4.328 Å, c = 11.344 Å, as DFT relaxed it. It started from the Crystallography Open Database's entry 9009655, which PET-MAD relaxed first."], "structure_relaxed_by_PET_MAD": {"cell_angstrom": [[5.168, 5.31, 0.0], [-15.505, 10.621, 0.0], [0.0, 0.0, 37.609]], "elements": ["Al", "Al", "Al", "Al", "Al", "O", "O", "O", "O", "O", "O", "O", "O", "O", "O", "Y", "Y", "Y", "Y", "Y", "Y", "Y", "Y", "Y", "Y", "O", "O", "O", "O", "O", "O", "O", "O", "O", "O", "O", "O", "O", "O", "O", "O", "O", "O", "O", "O", "Al", "Al", "Al", "Al", "Al", "Al", "Al", "Al", "Al", "Al", "O", "O", "O", "O", "O", "O", "O", "O", "O", "O", "Y", "Y", "Y", "Y", "Y", "Y", "Y", "Y", "Y", "Y", "O", "O", "O", "O", "O", "O", "O", "O", "O", "O", "O", "O", "O", "O", "O", "O", "O", "O", "O", "O", "Al", "Al", "Al", "Al", "Al", "Al", "Al", "Al", "Al", "Al", "O", "O", "O", "O", "O", "O", "O", "O", "O", "O", "Y", "Y", "Y", "Y", "Y", "Y", "Y", "Y", "Y", "Y", "O", "O", "O", "O", "O", "O", "O", "O", "O", "O", "O", "O", "O", "O", "O", "O", "O", "O", "O", "O", "Al", "Al", "Al", "Al", "Al", "Al", "Al", "Al", "Al", "Al", "O", "O", "O", "O", "O", "O", "O", "O", "O", "O", "Y", "Y", "Y", "Y", "Y", "Y", "Y", "Y", "Y", "Y", "O", "O", "O", "O", "O", "O", "O", "O", "O", "O", "O", "O", "O", "O", "O", "O", "O", "O", "O", "O", "Al", "Al", "Al", "Al", "Al", "Sb", "Sb", "Sb", "Sb", "Sb", "Sb", "Sb", "Sb", "Sb", "Sb", "Sb", "Sb", "Sb", "Sb", "Sb", "Sb", "Sb", "Sb", "Sb", "Sb", "Sb", "Sb", "Sb", "Sb", "Sb", "Sb", "Sb", "Sb", "Sb", "Sb", "Sb", "Sb", "Sb", "Sb", "Sb", "Sb", "Sb", "Sb", "Sb", "Sb", "Sb", "Sb", "Sb", "Sb", "Sb", "Sb", "Sb", "Sb", "Sb", "Sb", "Sb", "Sb", "Sb", "Sb"], "positions_angstrom": [[-7.476, 12.922, 5.73], [-2.308, 7.611, 5.73], [-7.476, 7.611, 5.73], [-12.645, 12.922, 5.73], [-2.308, 2.301, 5.73], [-7.726, 11.301, 5.5], [-2.558, 5.991, 5.5], [-7.726, 5.991, 5.5], [-12.894, 11.301, 5.5], [2.611, 5.991, 5.5], [-11.243, 8.521, 5.828], [-0.906, 8.521, 5.828], [-6.074, 8.521, 5.828], [-11.243, 13.832, 5.828], [-0.906, 3.211, 5.828], [-12.891, 10.331, 7.372], [-2.554, 10.331, 7.372], [-7.723, 10.331, 7.372], [2.614, 5.021, 7.372], [-2.554, 5.021, 7.372], [-10.327, 7.695, 7.584], [0.01, 7.695, 7.584], [-5.159, 7.695, 7.584], [-10.327, 13.006, 7.584], [0.01, 2.385, 7.584], [-9.908, 10.795, 7.537], [-4.74, 5.485, 7.537], [-4.74, 10.795, 7.537], [-15.077, 10.795, 7.537], [0.429, 5.485, 7.537], [-8.218, 13.417, 7.29], [-3.049, 8.107, 7.29], [-8.218, 8.107, 7.29], [2.119, 2.796, 7.29], [-3.049, 2.796, 7.29], [-11.44, 9.049, 9.005], [-1.104, 9.049, 9.005], [-6.272, 9.049, 9.005], [-11.44, 14.359, 9.005], [-1.104, 3.738, 9.005], [-6.75, 11.727, 8.958], [-1.581, 6.417, 8.958], [-6.75, 6.417, 8.958], [-11.918, 11.727, 8.958], [-1.581, 1.106, 8.958], [-7.742, 13.282, 9.37], [-2.574, 7.971, 9.37], [-7.742, 7.971, 9.37], [-12.911, 13.282, 9.37], [-2.574, 2.661, 9.37], [-10.352, 10.612, 9.292], [-5.183, 5.302, 9.292], [-5.183, 10.612, 9.292], [5.154, 5.302, 9.292], [-0.015, 5.302, 9.292], [-8.843, 14.786, 9.636], [-3.675, 9.476, 9.636], [-8.843, 9.476, 9.636], [1.494, 4.165, 9.636], [-3.675, 4.165, 9.636], [-9.265, 12.194, 9.689], [-4.096, 6.883, 9.689], [-9.265, 6.883, 9.689], [1.072, 1.573, 9.689], [1.072, 6.883, 9.689], [-10.275, 13.556, 11.189], [-5.107, 8.246, 11.189], [-10.275, 8.246, 11.189], [0.062, 2.936, 11.189], [0.062, 8.246, 11.189], [-7.829, 10.891, 11.145], [-2.66, 5.581, 11.145], [-7.829, 5.581, 11.145], [-12.997, 10.891, 11.145], [2.508, 5.581, 11.145], [-7.311, 13.158, 11.182], [-2.142, 7.848, 11.182], [-7.311, 7.848, 11.182], [-12.479, 13.158, 11.182], [-2.142, 2.537, 11.182], [-10.774, 10.515, 11.152], [-5.605, 5.204, 11.152], [-5.605, 10.515, 11.152], [4.732, 5.204, 11.152], [-0.437, 5.204, 11.152], [-9.27, 12.178, 12.687], [-4.102, 6.868, 12.687], [-9.27, 6.868, 12.687], [1.067, 1.557, 12.687], [1.067, 6.868, 12.687], [-8.82, 14.833, 12.687], [-3.651, 9.523, 12.687], [-8.82, 9.523, 12.687], [1.517, 4.212, 12.687], [-3.651, 4.212, 12.687], [-10.337, 10.621, 13.01], [-5.168, 5.31, 13.01], [-5.168, 10.621, 13.01], [0.0, 0.0, 13.01], [0.0, 5.31, 13.01], [-7.753, 13.276, 13.01], [-2.584, 7.966, 13.01], [-7.753, 7.966, 13.01], [2.584, 2.655, 13.01], [-2.584, 2.655, 13.01], [-6.682, 11.73, 13.335], [-1.518, 6.403, 13.343], [-6.682, 6.412, 13.34], [-11.851, 11.721, 13.346], [-1.514, 1.104, 13.341], [-11.409, 9.067, 13.353], [-1.064, 9.063, 13.335], [-6.229, 9.073, 13.339], [-11.401, 14.382, 13.336], [-1.07, 3.75, 13.354], [-12.862, 10.345, 14.879], [-2.498, 10.337, 14.87], [-7.674, 10.36, 14.828], [2.667, 5.038, 14.843], [-2.547, 5.033, 14.875], [-10.385, 7.713, 14.874], [-0.089, 7.684, 14.867], [-5.238, 7.686, 14.886], [-10.432, 13.006, 14.878], [-0.061, 2.388, 14.886], [-9.899, 10.732, 14.848], [-4.736, 5.428, 14.868], [-4.705, 10.767, 14.846], [-15.05, 10.748, 14.858], [0.448, 5.411, 14.846], [-8.221, 13.396, 14.891], [-3.019, 8.07, 14.879], [-8.174, 8.104, 14.866], [2.165, 2.762, 14.874], [-3.051, 2.772, 14.9], [-11.429, 9.084, 16.419], [-1.061, 9.076, 16.348], [-6.254, 9.163, 16.334], [-11.432, 14.453, 16.333], [-1.106, 3.769, 16.413], [-6.662, 11.746, 16.34], [-1.512, 6.365, 16.35], [-6.69, 6.416, 16.353], [-11.848, 11.69, 16.381], [-1.492, 1.108, 16.349], [-7.806, 13.271, 16.755], [-2.546, 7.954, 16.742], [-7.706, 8.002, 16.738], [2.623, 2.66, 16.751], [-2.638, 2.649, 16.773], [-10.345, 10.616, 16.65], [-5.199, 5.302, 16.733], [-5.137, 10.634, 16.66], [-10.302, 15.914, 16.701], [-0.019, 5.29, 16.644], [-8.815, 14.863, 17.113], [-3.639, 9.572, 17.057], [-8.91, 9.499, 17.042], [1.418, 4.171, 17.046], [-3.69, 4.235, 17.142], [-9.349, 12.137, 17.095], [-4.146, 6.861, 17.079], [-9.276, 6.893, 17.045], [1.071, 1.54, 17.073], [0.99, 6.809, 17.102], [-10.106, 13.585, 18.781], [-4.892, 8.33, 18.66], [-10.476, 8.159, 18.513], [-0.09, 2.853, 18.515], [0.046, 8.218, 18.693], [-7.735, 10.754, 18.43], [-2.714, 5.652, 18.7], [-7.895, 5.799, 18.589], [-12.996, 11.091, 18.705], [2.584, 5.463, 18.433], [-7.425, 13.005, 18.548], [-2.101, 7.754, 18.483], [-7.14, 7.943, 18.498], [-12.33, 13.214, 18.488], [-2.203, 2.388, 18.544], [-10.857, 10.359, 18.943], [-5.819, 5.134, 18.679], [-5.602, 10.596, 18.659], [4.706, 5.204, 18.688], [-0.543, 5.045, 18.916], [-10.355, 12.516, 20.689], [-4.276, 6.906, 20.132], [-9.533, 7.15, 20.157], [0.832, 1.798, 20.132], [-0.148, 7.182, 20.654], [-14.054, 9.72, 20.189], [-3.654, 9.754, 20.092], [-8.405, 10.427, 20.384], [1.879, 5.1, 20.363], [-3.904, 4.252, 20.188], [-10.052, 10.848, 20.46], [-5.136, 5.454, 20.311], [-4.942, 10.864, 20.34], [0.169, 0.242, 20.363], [0.24, 5.525, 20.452], [-11.492, 16.031, 22.762], [-7.488, 17.078, 22.618], [-14.508, 18.826, 22.439], [-10.479, 20.178, 22.867], [-17.187, 21.776, 22.491], [-13.181, 23.008, 22.561], [-20.342, 24.932, 22.636], [-21.331, 20.899, 22.803], [-24.246, 23.703, 22.504], [-8.034, 19.462, 24.136], [-9.159, 15.376, 24.262], [-16.102, 17.264, 24.352], [-12.19, 18.386, 24.274], [-18.922, 20.061, 24.104], [-14.89, 21.276, 24.147], [-21.96, 23.234, 24.332], [-17.874, 24.234, 23.926], [-20.657, 27.285, 24.273], [-9.647, 17.788, 26.818], [-10.795, 13.657, 26.818], [-12.518, 20.738, 26.818], [-13.667, 16.608, 26.818], [-15.389, 23.688, 26.818], [-16.538, 19.558, 26.818], [-18.261, 26.638, 26.818], [-19.409, 22.508, 26.818], [-22.281, 25.458, 26.818], [-11.37, 16.017, 28.328], [-7.35, 17.198, 28.328], [-14.241, 18.968, 28.328], [-10.221, 20.148, 28.328], [-17.112, 21.918, 28.328], [-13.092, 23.098, 28.328], [-19.984, 24.868, 28.328], [-21.132, 20.738, 28.328], [-24.004, 23.688, 28.328], [-7.924, 19.558, 30.599], [-9.072, 15.428, 30.599], [-15.964, 17.198, 30.599], [-11.944, 18.378, 30.599], [-18.835, 20.148, 30.599], [-14.815, 21.328, 30.599], [-21.706, 23.098, 30.599], [-17.686, 24.278, 30.599], [-20.558, 27.228, 30.599], [-9.647, 17.788, 32.109], [-10.795, 13.657, 32.109], [-12.518, 20.738, 32.109], [-13.667, 16.608, 32.109], [-15.389, 23.688, 32.109], [-16.538, 19.558, 32.109], [-18.261, 26.638, 32.109], [-19.409, 22.508, 32.109], [-22.281, 25.458, 32.109]]}, "structure_relaxed_by_DFT": {"cell_angstrom": [[5.168, 5.31, 0.0], [-15.505, 10.621, 0.0], [0.0, 0.0, 37.609]], "elements": ["Al", "Al", "Al", "Al", "Al", "O", "O", "O", "O", "O", "O", "O", "O", "O", "O", "Y", "Y", "Y", "Y", "Y", "Y", "Y", "Y", "Y", "Y", "O", "O", "O", "O", "O", "O", "O", "O", "O", "O", "O", "O", "O", "O", "O", "O", "O", "O", "O", "O", "Al", "Al", "Al", "Al", "Al", "Al", "Al", "Al", "Al", "Al", "O", "O", "O", "O", "O", "O", "O", "O", "O", "O", "Y", "Y", "Y", "Y", "Y", "Y", "Y", "Y", "Y", "Y", "O", "O", "O", "O", "O", "O", "O", "O", "O", "O", "O", "O", "O", "O", "O", "O", "O", "O", "O", "O", "Al", "Al", "Al", "Al", "Al", "Al", "Al", "Al", "Al", "Al", "O", "O", "O", "O", "O", "O", "O", "O", "O", "O", "Y", "Y", "Y", "Y", "Y", "Y", "Y", "Y", "Y", "Y", "O", "O", "O", "O", "O", "O", "O", "O", "O", "O", "O", "O", "O", "O", "O", "O", "O", "O", "O", "O", "Al", "Al", "Al", "Al", "Al", "Al", "Al", "Al", "Al", "Al", "O", "O", "O", "O", "O", "O", "O", "O", "O", "O", "Y", "Y", "Y", "Y", "Y", "Y", "Y", "Y", "Y", "Y", "O", "O", "O", "O", "O", "O", "O", "O", "O", "O", "O", "O", "O", "O", "O", "O", "O", "O", "O", "O", "Al", "Al", "Al", "Al", "Al", "Sb", "Sb", "Sb", "Sb", "Sb", "Sb", "Sb", "Sb", "Sb", "Sb", "Sb", "Sb", "Sb", "Sb", "Sb", "Sb", "Sb", "Sb", "Sb", "Sb", "Sb", "Sb", "Sb", "Sb", "Sb", "Sb", "Sb", "Sb", "Sb", "Sb", "Sb", "Sb", "Sb", "Sb", "Sb", "Sb", "Sb", "Sb", "Sb", "Sb", "Sb", "Sb", "Sb", "Sb", "Sb", "Sb", "Sb", "Sb", "Sb", "Sb", "Sb", "Sb", "Sb", "Sb"], "positions_angstrom": [[-7.476, 12.922, 5.73], [-2.308, 7.611, 5.73], [-7.476, 7.611, 5.73], [-12.645, 12.922, 5.73], [-2.308, 2.301, 5.73], [-7.726, 11.301, 5.5], [-2.558, 5.991, 5.5], [-7.726, 5.991, 5.5], [-12.894, 11.301, 5.5], [2.611, 5.991, 5.5], [-11.243, 8.521, 5.828], [-0.906, 8.521, 5.828], [-6.074, 8.521, 5.828], [-11.243, 13.832, 5.828], [-0.906, 3.211, 5.828], [-12.891, 10.331, 7.372], [-2.554, 10.331, 7.372], [-7.723, 10.331, 7.372], [2.614, 5.021, 7.372], [-2.554, 5.021, 7.372], [-10.327, 7.695, 7.584], [0.01, 7.695, 7.584], [-5.159, 7.695, 7.584], [-10.327, 13.006, 7.584], [0.01, 2.385, 7.584], [-9.908, 10.795, 7.537], [-4.74, 5.485, 7.537], [-4.74, 10.795, 7.537], [-15.077, 10.795, 7.537], [0.429, 5.485, 7.537], [-8.218, 13.417, 7.29], [-3.049, 8.107, 7.29], [-8.218, 8.107, 7.29], [2.119, 2.796, 7.29], [-3.049, 2.796, 7.29], [-11.44, 9.049, 9.005], [-1.104, 9.049, 9.005], [-6.272, 9.049, 9.005], [-11.44, 14.359, 9.005], [-1.104, 3.738, 9.005], [-6.75, 11.727, 8.958], [-1.581, 6.417, 8.958], [-6.75, 6.417, 8.958], [-11.918, 11.727, 8.958], [-1.581, 1.106, 8.958], [-7.742, 13.282, 9.37], [-2.574, 7.971, 9.37], [-7.742, 7.971, 9.37], [-12.911, 13.282, 9.37], [-2.574, 2.661, 9.37], [-10.352, 10.612, 9.292], [-5.183, 5.302, 9.292], [-5.183, 10.612, 9.292], [5.154, 5.302, 9.292], [-0.015, 5.302, 9.292], [-8.843, 14.786, 9.636], [-3.675, 9.476, 9.636], [-8.843, 9.476, 9.636], [1.494, 4.165, 9.636], [-3.675, 4.165, 9.636], [-9.265, 12.194, 9.689], [-4.096, 6.883, 9.689], [-9.265, 6.883, 9.689], [1.072, 1.573, 9.689], [1.072, 6.883, 9.689], [-10.275, 13.556, 11.189], [-5.107, 8.246, 11.189], [-10.275, 8.246, 11.189], [0.062, 2.936, 11.189], [0.062, 8.246, 11.189], [-7.829, 10.891, 11.145], [-2.66, 5.581, 11.145], [-7.829, 5.581, 11.145], [-12.997, 10.891, 11.145], [2.508, 5.581, 11.145], [-7.311, 13.158, 11.182], [-2.142, 7.848, 11.182], [-7.311, 7.848, 11.182], [-12.479, 13.158, 11.182], [-2.142, 2.537, 11.182], [-10.774, 10.515, 11.152], [-5.605, 5.204, 11.152], [-5.605, 10.515, 11.152], [4.732, 5.204, 11.152], [-0.437, 5.204, 11.152], [-9.27, 12.178, 12.687], [-4.102, 6.868, 12.687], [-9.27, 6.868, 12.687], [1.067, 1.557, 12.687], [1.067, 6.868, 12.687], [-8.82, 14.833, 12.687], [-3.651, 9.523, 12.687], [-8.82, 9.523, 12.687], [1.517, 4.212, 12.687], [-3.651, 4.212, 12.687], [-10.337, 10.621, 13.01], [-5.168, 5.31, 13.01], [-5.168, 10.621, 13.01], [0.0, 0.0, 13.01], [0.0, 5.31, 13.01], [-7.753, 13.276, 13.01], [-2.584, 7.966, 13.01], [-7.753, 7.966, 13.01], [2.584, 2.655, 13.01], [-2.584, 2.655, 13.01], [-6.682, 11.729, 13.326], [-1.518, 6.4, 13.336], [-6.683, 6.41, 13.331], [-11.852, 11.72, 13.337], [-1.514, 1.103, 13.334], [-11.41, 9.067, 13.345], [-1.066, 9.06, 13.326], [-6.23, 9.072, 13.33], [-11.403, 14.381, 13.33], [-1.071, 3.749, 13.346], [-12.869, 10.346, 14.862], [-2.51, 10.335, 14.852], [-7.678, 10.36, 14.811], [2.667, 5.036, 14.829], [-2.556, 5.033, 14.856], [-10.382, 7.712, 14.863], [-0.083, 7.681, 14.847], [-5.243, 7.681, 14.871], [-10.429, 13.004, 14.866], [-0.058, 2.387, 14.874], [-9.902, 10.726, 14.833], [-4.745, 5.414, 14.853], [-4.711, 10.762, 14.832], [-15.06, 10.74, 14.849], [0.45, 5.402, 14.833], [-8.219, 13.393, 14.878], [-3.02, 8.06, 14.862], [-8.171, 8.099, 14.855], [2.168, 2.758, 14.868], [-3.046, 2.766, 14.889], [-11.438, 9.09, 16.405], [-1.065, 9.063, 16.334], [-6.26, 9.162, 16.321], [-11.435, 14.446, 16.336], [-1.111, 3.771, 16.402], [-6.663, 11.748, 16.319], [-1.512, 6.359, 16.336], [-6.694, 6.413, 16.328], [-11.85, 11.686, 16.366], [-1.493, 1.11, 16.339], [-7.8, 13.275, 16.73], [-2.562, 7.948, 16.704], [-7.708, 7.999, 16.716], [2.622, 2.65, 16.736], [-2.635, 2.656, 16.753], [-10.351, 10.613, 16.625], [-5.215, 5.302, 16.705], [-5.144, 10.634, 16.641], [-10.311, 15.918, 16.684], [-0.023, 5.283, 16.614], [-8.825, 14.862, 17.093], [-3.641, 9.569, 17.023], [-8.922, 9.496, 17.021], [1.41, 4.166, 17.037], [-3.704, 4.228, 17.118], [-9.35, 12.137, 17.058], [-4.151, 6.855, 17.033], [-9.282, 6.896, 17.015], [1.067, 1.541, 17.048], [0.99, 6.803, 17.069], [-10.128, 13.582, 18.704], [-4.904, 8.328, 18.617], [-10.472, 8.164, 18.491], [-0.085, 2.857, 18.496], [-0.006, 8.204, 18.596], [-7.74, 10.767, 18.389], [-2.742, 5.656, 18.658], [-7.918, 5.805, 18.567], [-13.019, 11.078, 18.686], [2.572, 5.485, 18.402], [-7.426, 13.019, 18.522], [-2.126, 7.742, 18.449], [-7.15, 7.934, 18.475], [-12.333, 13.184, 18.48], [-2.209, 2.408, 18.532], [-10.857, 10.385, 18.941], [-5.83, 5.121, 18.618], [-5.608, 10.601, 18.613], [4.695, 5.204, 18.653], [-0.574, 5.055, 18.918], [-10.22, 12.527, 20.676], [-4.246, 6.839, 20.016], [-9.519, 7.122, 20.11], [0.866, 1.753, 20.068], [-0.111, 7.188, 20.606], [-14.113, 9.661, 20.174], [-3.693, 9.714, 20.037], [-8.366, 10.439, 20.356], [1.876, 5.115, 20.332], [-4.012, 4.18, 20.211], [-10.026, 10.814, 20.457], [-5.197, 5.458, 20.262], [-4.956, 10.848, 20.306], [0.142, 0.229, 20.34], [0.232, 5.503, 20.445], [-11.494, 16.101, 22.709], [-7.407, 17.093, 22.495], [-14.326, 18.811, 22.07], [-10.47, 20.147, 22.815], [-17.205, 21.752, 22.384], [-13.097, 23.038, 22.456], [-20.309, 24.92, 22.577], [-21.336, 20.911, 22.755], [-24.185, 23.758, 22.166], [-7.981, 19.457, 23.995], [-9.094, 15.348, 24.067], [-15.967, 17.329, 24.168], [-12.173, 18.434, 24.303], [-18.916, 20.015, 24.024], [-14.806, 21.168, 23.885], [-21.956, 23.273, 24.262], [-17.833, 24.214, 23.806], [-20.534, 27.367, 24.086], [-9.549, 17.806, 26.566], [-10.698, 13.675, 26.566], [-12.421, 20.756, 26.566], [-13.569, 16.626, 26.566], [-15.292, 23.706, 26.566], [-16.441, 19.576, 26.566], [-18.164, 26.656, 26.566], [-19.312, 22.526, 26.566], [-22.183, 25.476, 26.566], [-11.272, 16.035, 28.076], [-7.252, 17.216, 28.076], [-14.144, 18.986, 28.076], [-10.124, 20.166, 28.076], [-17.015, 21.936, 28.076], [-12.995, 23.116, 28.076], [-19.886, 24.886, 28.076], [-21.035, 20.756, 28.076], [-23.906, 23.706, 28.076], [-7.827, 19.576, 30.347], [-8.975, 15.445, 30.347], [-15.866, 17.216, 30.347], [-11.846, 18.396, 30.347], [-18.738, 20.166, 30.347], [-14.718, 21.346, 30.347], [-21.609, 23.116, 30.347], [-17.589, 24.296, 30.347], [-20.461, 27.246, 30.347], [-9.549, 17.806, 31.858], [-10.698, 13.675, 31.858], [-12.421, 20.756, 31.858], [-13.569, 16.626, 31.858], [-15.292, 23.706, 31.858], [-16.441, 19.576, 31.858], [-18.164, 26.656, 31.858], [-19.312, 22.526, 31.858], [-22.183, 25.476, 31.858]]}, "notes_on_the_results": {"warnings": ["The film wasn't laid on the reconstruction whose surface energy is given, but on a costlier one. On the lower one its height, its structure and any barrier could differ a good deal."], "why_null": "Values of work_of_adhesion_J_per_m2, work_to_part_J_per_m2, work_to_part_before_sides_relax_J_per_m2, work_to_part_by_PET_MAD_J_per_m2, given_back_as_sides_relax_J_per_m2, contact_angle_degrees, electron_barrier_with_HSE06_edges_eV, barrier_range_over_the_middle_atoms_eV, first_layer_above_highest_ceramic_atom_angstrom and first_layer_to_nearest_ceramic_atom that aren't known to be sound are left out."}, "run_times": ["search of a film's placings with PET-MAD (254 atoms): 428 s on 16 vCPUs (AMD EPYC).", "r²SCAN+rVV10 relaxation of a slab (254 atoms): 1,456 s on 60 vCPUs (AMD EPYC).", "r²SCAN+rVV10 relaxation of a slab, 5 runs (54 to 200 atoms): 32 to 4,988 s each on 16 vCPUs (AMD EPYC, Intel Xeon).", "r²SCAN+rVV10 levels of a slab (254 atoms): 292 s on 60 vCPUs (Intel Xeon)."]}